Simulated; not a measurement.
{"formula": "RbPb3Br7", "space_group": "C2/m", "property": "electric field gradients and quadrupole couplings", "method": {"name": "r²SCAN+rVV10", "program": "dft", "known_error": "In our tests on 74 crystals, 83 quadrupole couplings of various elements lay typically 10% from the measured ones, and within 25% four times in five, though small ones can be far off."}, "notes": ["The gradients are for atoms at rest. Vzz is the tensor's principal value of largest size. A coupling is the size of eQVzz/h, for the isotope's tabulated quadrupole moment Q (Stone, IAEA, INDC(NDS)-0833, 2021). A site's number counts its element's sites in the structure's order.", "Spin–orbit coupling is left out, which can move the gradients at and beside Pb. In our tests it moved some heavy elements' by next to nothing, and Bi's in Bi₂Se₃ by over half.", "We haven't compared a gradient at Pb1 and Pb2 with measurement, so the known error doesn't cover it.", "The remaining notes are on the crystal's structure and ground state.", "Without spin–orbit coupling, the gap in r²SCAN+rVV10 of a halide of Tl or Pb is typically about 10% too narrow.", "With spin–orbit coupling a gap in r²SCAN+rVV10 is usually too narrow, so it needn't be nearer the real one than the gap without."], "caution": "Some of these results are doubtful; see the notes after them.", "values": {"sites": {"Rb": {"Vzz_1e21_V_per_m2": -4.31, "asymmetry": 0.12, "isotope": "87Rb", "quadrupole_coupling_size_MHz": 13.9, "highest_NQR_line_MHz": 6.97}, "Pb1": {"Vzz_1e21_V_per_m2": 6.96, "asymmetry": 0.89}, "Pb2": {"Vzz_1e21_V_per_m2": 12.4, "asymmetry": 0.23}, "Br1": {"Vzz_1e21_V_per_m2": 22.4, "asymmetry": 0.69, "Vzz_axis": "along b (towards a neighbouring Pb)", "isotope": "79Br", "quadrupole_coupling_size_MHz": 167, "highest_NQR_line_MHz": 90.0}, "Br2": {"Vzz_1e21_V_per_m2": -6.85, "asymmetry": 0.27, "Vzz_axis": "at 79° to its shortest bond (to Pb)", "isotope": "79Br", "quadrupole_coupling_size_MHz": 51.1, "highest_NQR_line_MHz": 25.9}, "Br3": {"Vzz_1e21_V_per_m2": -13.0, "asymmetry": 0.37, "Vzz_axis": "at 77° to its shortest bond (to Pb)", "isotope": "79Br", "quadrupole_coupling_size_MHz": 97.1, "highest_NQR_line_MHz": 49.6}}}, "structure": {"cell": {"a": 9.478, "b": 11.106, "c": 7.329, "beta": 106.29}, "sites": [["Rb", "2a", 0, 0, 0], ["Pb", "2b", 0, 0.5, 0], ["Pb", "4h", 0, 0.2717, 0.5], ["Br", "2c", 0, 0, 0.5], ["Br", "4i", 0.3416, 0, 0.2992], ["Br", "8j", 0.1802, 0.2938, 0.2165]], "relaxed_in": "r²SCAN+rVV10", "starting_structure": "a calculated one from the Alexandria database"}, "ground_state": {"method": "r²SCAN+rVV10", "program": "dft", "energy_above_hull_meV_per_atom": 50, "magnetic_order": "none"}, "notes_on_the_results": {"notes": ["By Löwdin's projections, Br1's p orbital along the axis of Vzz holds 1.67 electrons, and the two across it 1.93 each on average; Br2's p orbital along the axis of Vzz holds 1.86 electrons, and the two across it 1.78 each on average; Br3's p orbital along the axis of Vzz holds 1.91 electrons, and the two across it 1.76 each on average. These counts move charge from anions to cations, so they compare only between sites with like neighbours, and to about 0.03 electron. In our tests such counts followed large changes of a gradient, but not always those of about 10%.", "Where the asymmetry is near 1, Vzz's sign and axis say little."]}, "run_times": {"this_property": ["r²SCAN+rVV10 single point with electric field gradients (11 atoms, 5×5×5 k-mesh): 10 s on 16 vCPUs (Intel Xeon).", "r²SCAN+rVV10 single point (11 atoms, 5×5×5 k-mesh): 12 s on 16 vCPUs (Intel Xeon).", "Together these used 5.9 vCPU-minutes."]}}